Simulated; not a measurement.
{"formula": "CrPSe3S", "space_group": "C2/m", "property": "orbital make-up of the electronic states", "method": {"name": "r²SCAN+rVV10, with Löwdin's projections of the states", "program": "our DFT code", "known_error": "In our tests on 61 crystals, our DFT code and VASP agreed within 0.05 eV on a centre and 1 point on a share nine times in ten, but another choice of orbitals often changes a share by 10 to 60% of itself, and typically moves a centre by 0.1 eV, or by 0.3 for an early metal's d and 0.7 for a metal's p."}, "notes": ["Our DFT code projects the states on free atoms' orbitals, made orthogonal by Löwdin's method, and our own script averages over energy, so counts and shares are approximate.", "A shell's centre is the mean energy of the middle 80% of its filled states, over all its element's atoms, and its marks are the means around their 10% and 90% points. Its count includes its share of the bonds, so a formally empty shell has one too.", "Energies are from the valence-band top, and states are counted down to −17 eV. A shell may have gaps between its marks, so its centre is a mean and needn't be a level. Weight in a distant band can pull a mark far out, and the centre too.", "The shares of the highest filled and the lowest empty state are means over any states that are degenerate with them. Those within 0.3 eV can differ, since a flatter band nearby can outweigh that state.", "The rest of the states lies in shells that aren't named, such as most elements' outer s, or in no orbital, as between the atoms. Most metals' empty p shells aren't projected on, so their neighbours' counts and shares take in part of that weight.", "These states are calculated without spin–orbit coupling, which would split Se 4p.", "The remaining notes are on the crystal's structure and ground state.", "Without a U, the gap in r²SCAN+rVV10 of a compound with moments on an open d shell can be several times too narrow.", "r²SCAN+rVV10 can choose the wrong magnetic order, or give one to a crystal that really has none."], "structure": {"cell": {"a": 11.434, "b": 7.463, "c": 6.455, "beta": 90.91}, "sites": [["Cr", "4g", 0, 0.2415, 0], ["P", "4i", 0.2004, 0, 0.8383], ["Se", "4i", 0.3976, 0, 0.8061], ["Se", "8j", 0.1334, 0.2438, 0.6947], ["S", "4i", 0.1249, 0, 0.1314]], "relaxed_in": "r²SCAN+rVV10", "starting_structure": "a calculated one from the Open Quantum Materials Database"}, "values": {"filled_shells": {"Cr 3d": {"electrons_per_atom": 4.7, "centre_eV": -2.32, "lower_mark_eV": -5.1, "upper_mark_eV": -1.0}, "P 3p": {"electrons_per_atom": 2.9, "centre_eV": null, "lower_mark_eV": null, "upper_mark_eV": -3.7}, "Se 4p": {"electrons_per_atom": 4.4, "centre_eV": -2.77, "lower_mark_eV": -6.2, "upper_mark_eV": -0.7}, "S 3p": {"electrons_per_atom": 4.4, "centre_eV": -3.86, "lower_mark_eV": -6.6, "upper_mark_eV": -1.5}}, "shares_within_0.3_eV_of_the_valence_band_top_percent": {"Se 4p": 79, "Cr 3d": 13, "S 3p": 4, "P 3p": 1, "the rest": 3}, "shares_within_0.3_eV_of_the_conduction_band_bottom_percent": {"Se 4p": 34, "Cr 3d": 30, "S 3p": 5, "P 3p": 5, "the rest": 26}, "shares_of_the_highest_filled_state_percent": {"Se 4p": 84, "Cr 3d": 11, "S 3p": 4, "the rest": 2}, "shares_of_the_lowest_empty_state_percent": {"Se 4p": 35, "Cr 3d": 30, "S 3p": 5, "P 3p": 3, "the rest": 27}}, "ground_state": {"method": "r²SCAN+rVV10", "program": "our DFT code", "energy_above_hull_meV_per_atom": 12, "magnetic_order": "antiferromagnetic"}, "notes_on_the_results": {"notes": ["Part of P 3p lies far down, among the s bands, which pull its lower mark down to −13.6 eV, and can pull its centre too, which comes out at −7.37 eV, so neither is given as a value."]}, "run_times": {"this_property": ["Our DFT code, r²SCAN+rVV10 single point with density of states (24 atoms, 75 k-points, 405-point k-mesh for the density of states, spin-polarised): 1.9 min on 16 vCPUs (AMD EPYC)."]}}